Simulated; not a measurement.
{"formula": "LiSr3IrO6", "space_group": "C2/c", "property": "Bader charges", "method": {"name": "r²SCAN, with Bader's analysis of the density", "program": "our DFT code", "known_error": "In our tests on over 100 crystals, our DFT code's and VASP's mean charges of an element differed by 0.01 e in the median, and by about 0.3 e at most, in perchlorates, where our DFT code's match a calculation with all the electrons."}, "notes": ["Sites are numbered by element in the order of the structure's list, and are given only where an element's atoms differ by 0.05 e or more.", "A Bader charge is not an oxidation state: in a salt it's usually smaller, and in an alloy it also counts how the atoms share the space.", "Our own script averages the atoms' charges, and gives any maximum of the density on a bond between two like atoms of a non-metal or metalloid to those atoms.", "The values leave out spin–orbit coupling.", "The remaining notes are on the crystal's structure and ground state.", "The magnetic orders were compared without spin–orbit coupling, which is strong on Ir, and can change which is lowest.", "r²SCAN can choose the wrong magnetic order, or give one to a crystal that really has none."], "caution": "The crystal's structure or ground state is in some doubt; see the notes after the results.", "structure": {"cell": {"a": 9.163, "b": 9.646, "c": 6.757, "beta": 92.5}, "sites": [["Li", "4e", 0, 0.7391, 0.25], ["Sr", "4e", 0, 0.3924, 0.25], ["Sr", "8f", 0.1842, 0.0713, 0.3934], ["Ir", "4c", 0.25, 0.25, 0], ["O", "8f", 0.0721, 0.1524, 0.0553], ["O", "8f", 0.1297, 0.4138, 0.9137], ["O", "8f", 0.2264, 0.1843, 0.7184]], "relaxed_in": "r²SCAN", "starting_structure": "a calculated one from the Materials Project"}, "values": {"mean_charges_e": {"Li": 0.91, "Sr": 1.59, "Ir": 1.93, "O": -1.27}, "charges_of_unlike_sites_e": {"O1": -1.22, "O2": -1.29, "O3": -1.29}, "mean_basin_volumes_Å3": {"Li": 3.4, "Sr": 16.1, "Ir": 10.9, "O": 14.4}}, "ground_state": {"method": "r²SCAN", "program": "our DFT code", "energy_above_hull_meV_per_atom": 0, "magnetic_order": "antiferromagnetic"}, "notes_on_the_results": {"notes": ["The remaining notes are on the crystal's structure and ground state.", "The crystal's relaxation began in space group R-3c with 22 atoms in the primitive cell, and didn't keep that symmetry.", "Against the structure on which the magnetic orders were first compared, the lowest one's relaxation strains the crystal by up to 1.3% and shifts atoms by up to 0.11 Å.", "The ground state's band edges weren't searched for again with spin–orbit coupling, so its gap with that may be too wide.", "Without a U, the gap in r²SCAN of a compound with moments on an open d shell can be several times too narrow.", "By the formula's charges, its Ir has four 5d electrons, and in an octahedron spin–orbit coupling usually leaves such an ion with no moment (J = 0). So the real crystal may well have no moments on Ir, and no order of them. In our tests K₂OsBr₆ and Ba₂YIrO₆ kept their moments even with the coupling, though both are really non-magnetic (Warzanowski et al., doi:10.1103/PhysRevB.108.125120, 2023; and Hammerath et al., arXiv:1707.06027, 2017)."]}, "run_times": {"this_property": ["Our DFT code, r²SCAN single point with Bader charges (44 atoms, 250 k-points, spin-polarised): 2.3 min on 16 vCPUs (AMD EPYC)."]}}